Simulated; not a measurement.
{"formula": "Rb2LiCrCl6", "space_group": "P-3m1", "property": "magnetic ground state among collinear orders", "method": {"name": "r²SCAN+U+rVV10 (U = 1 eV on Cr)", "program": "dft", "known_error": "On oxides and halides with a U in our tests, it told rightly whether a magnet has a net moment or is an antiferromagnet in 158 of 184, missed measured ordered moments by 0.3 μB on average, and gave an order to 10 of 11 that really have none. Its competing phases and elements may have used any of our builds. Put on one zero, their energies agreed within 0.13 meV per atom in nine of ten, but about one magnetic run in fifty ended in another state."}, "notes": ["The moments are spins alone, and a site's is that within a sphere whose radius is about 0.4 of its atom's shortest bond.", "In our tests on five chlorides and bromides, the gap in r²SCAN with a U was up to 1.5 eV too narrow."], "caution": "Some of these results are doubtful; see the notes after them.", "structure": {"cell": {"a": 6.897, "c": 5.929}, "sites": [["Rb", "2d", "1/3", "2/3", 0.2567], ["Li", "1a", 0, 0, 0], ["Cr", "1b", 0, 0, 0.5], ["Cl", "6i", 0.1602, 0.8398, 0.7326]], "relaxed_in": "r²SCAN+U+rVV10 (U = 1 eV on Cr)", "starting_structure": "a calculated one, made by putting other elements into a structure from the Materials Project or the Crystallography Open Database and relaxing it with the learned potential PET-OMat"}, "values": {"magnetic_order": "antiferromagnetic", "kind_of_order_is_decided_in_this_method": true, "net_moment_μB_per_formula_unit": 0.0, "site_moments_μB": {"Cr": [2.73, -2.73]}, "list_of_orders": [{"order": "the ground state's order (spins opposed in all of the Cr–Cr pairs at 5.93 Å and 2/3 at 6.90 Å)", "energy_meV_per_magnetic_atom": -1.7}, {"order": "spins opposed in none of the Cr–Cr pairs at 5.93 Å and 2/3 at 6.90 Å", "energy_meV_per_magnetic_atom": -1.1}, {"order": "spins opposed in all of the Cr–Cr pairs at 5.93 Å and none at 6.90 Å", "energy_meV_per_magnetic_atom": -0.5}, {"order": "parallel spins", "energy_meV_per_magnetic_atom": 0}]}, "ground_state": {"method": "r²SCAN+U+rVV10", "program": "dft", "energy_above_hull_meV_per_atom": 0}, "notes_on_the_results": {"notes": ["By their coarse meshes of k-points, the list's energies can be several meV off.", "Spins are opposed in all of the Cr–Cr pairs at 5.93 Å and in 2/3 at 6.90 Å. The spins form alternating (011) layers, 4.2 Å apart.", "This is the lowest state found from five collinear starts. The list's distances and energies, per Cr, are from rougher runs with fewer k-points, on the structure relaxed from parallel spins. With the full k-points, and relaxed only where that promised a gain, this state lies 1.6 meV per Cr below parallel spins. Relaxing this order promised next to no gain, so its structure is the one to which the parallel start relaxed. The list leaves out the state without moments, which lies at +3381."]}}